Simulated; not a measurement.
{"formula": "ZnCr2Se2S2", "space_group": "F-43m", "property": "altermagnetism and spin splitting", "method": {"name": "r²SCAN", "program": "dft", "known_error": "Its classing of a given order agreed with a second analysis for all 137 antiferromagnets in our tests, so it is as sure as the calculated order and structure."}, "notes": ["The remaining notes are on the crystal's structure and ground state.", "r²SCAN can choose the wrong magnetic order, or give one to a crystal that really has none."], "caution": "The crystal's structure or ground state is in some doubt; see the notes after the results.", "structure": {"cell": {"a": 10.255}, "sites": [["Zn", "4a", 0, 0, 0], ["Zn", "4c", 0.25, 0.25, 0.25], ["Cr", "16e", 0.6199, 0.6199, 0.6199], ["Se", "16e", 0.8652, 0.8652, 0.8652], ["S", "16e", 0.3839, 0.3839, 0.3839]], "relaxed_in": "r²SCAN", "starting_structure": "a calculated one from the Materials Project"}, "values": {"is_altermagnet": false, "largest_spin_moment_within_a_sphere_μB": 2.77, "best_other_order_less_best_altermagnet_meV_per_magnetic_atom": -37}, "ground_state": {"method": "r²SCAN", "program": "dft", "energy_above_hull_meV_per_atom": 11, "magnetic_order": "antiferromagnetic"}, "notes_on_the_results": {"notes": ["In the calculated order, spins are opposed in 2/3 of the Cr–Cr pairs at 3.48 Å and in none at 3.77 Å. The real crystal's pattern can be another.", "It isn't an altermagnet, since a translation takes one spin's atoms to the other's, which makes the two spins' bands the same at every k-point. Of the orders that were searched, the best altermagnet lies 37 meV per Cr higher. That compares the best order of each sort on the structure and k-points of the search's rougher runs, and so leaves out what each gains by relaxing.", "The remaining notes are on the crystal's structure and ground state.", "In its magnetic order, a distortion strains the crystal by up to 0.3% and shifts atoms by up to 0.01 Å, which is averaged out in the structure that is given.", "Without a U, the gap in r²SCAN of a compound with moments on an open d shell can be several times too narrow."]}}